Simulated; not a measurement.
{"formula": "PbC2O4·2H2O", "space_group": "Pnma", "property": "orbital make-up of the electronic states", "method": {"name": "r²SCAN+rVV10, with Löwdin's projections of the states", "program": "our DFT code", "known_error": "In our tests on 61 crystals, our DFT code and VASP agreed within 0.05 eV on a centre and 1 point on a share nine times in ten, but another choice of orbitals often changes a share by 10 to 60% of itself, and typically moves a centre by 0.1 eV, or by 0.3 for an early metal's d and 0.7 for a metal's p."}, "notes": ["Our DFT code projects the states on free atoms' orbitals, made orthogonal by Löwdin's method, and our own script averages over energy, so counts and shares are approximate.", "A shell's centre is the mean energy of the middle 80% of its filled states, over all its element's atoms, and its marks are the means around their 10% and 90% points. Its count includes its share of the bonds, so a formally empty shell has one too.", "Energies are from the valence-band top, and states are counted down to −12 eV, or −17 for Pb 6s. A shell may have gaps between its marks, so its centre is a mean and needn't be a level. Weight in a distant band can pull a mark far out, and the centre too.", "The shares of the highest filled and the lowest empty state are means over any states that are degenerate with them. Those within 0.3 eV can differ, since a flatter band nearby can outweigh that state.", "The rest of the states lies in shells that aren't named, such as most elements' outer s, or in no orbital, as between the atoms.", "These states are calculated without spin–orbit coupling, which would split Pb 6p.", "The remaining notes are on the crystal's structure and ground state.", "The gap in r²SCAN+rVV10 is typically 20 to 30% too narrow, by our tests."], "caution": "Some of these results are doubtful; see the notes after them.", "values": {"filled_shells": {"Pb 6s": {"electrons_per_atom": 1.9, "centre_eV": -5.24, "lower_mark_eV": -8.6, "upper_mark_eV": -0.5}, "Pb 6p": {"electrons_per_atom": 0.9, "centre_eV": -4.22, "lower_mark_eV": -8.0, "upper_mark_eV": -1.3}, "H 1s": {"electrons_per_atom": 0.4, "centre_eV": -7.44, "lower_mark_eV": -8.4, "upper_mark_eV": -4.4}, "C 2p": {"electrons_per_atom": 1.9, "centre_eV": -6.89, "lower_mark_eV": -11.2, "upper_mark_eV": -3.5}, "O 2p": {"electrons_per_atom": 4.8, "centre_eV": -4.0, "lower_mark_eV": -7.9, "upper_mark_eV": -1.3}}, "shares_within_0.3_eV_of_the_valence_band_top_percent": {"O 2p": 67, "Pb 6s": 21, "C 2p": 4, "Pb 6p": 2, "the rest": 6}, "shares_within_0.3_eV_of_the_conduction_band_bottom_percent": {"C 2p": 45, "O 2p": 43, "Pb 6p": 6, "H 1s": 2, "the rest": 5}, "shares_of_the_highest_filled_state_percent": {"O 2p": 64, "Pb 6s": 29, "Pb 6p": 2, "C 2p": 2, "the rest": 3}, "shares_of_the_lowest_empty_state_percent": {"C 2p": 44, "O 2p": 41, "Pb 6p": 6, "H 1s": 3, "the rest": 6}}, "structure": {"cell": {"a": 9.454, "b": 7.719, "c": 7.426}, "sites": [["Pb", "4c", 0.099, 0.25, 0.0443], ["H", "8d", 0.1034, 0.6515, 0.672], ["H", "8d", 0.1645, 0.1494, 0.4564], ["C", "8d", 0.1304, 0.6493, 0.2744], ["O", "4c", 0.1154, 0.25, 0.5052], ["O", "4c", 0.3627, 0.25, 0.2405], ["O", "8d", 0.0486, 0.5746, 0.1655], ["O", "8d", 0.2105, 0.5737, 0.3833]], "relaxed_in": "r²SCAN+rVV10", "starting_structure": "a calculated one from the Materials Project"}, "ground_state": {"method": "r²SCAN+rVV10", "program": "our DFT code", "energy_above_hull_meV_per_atom": 55, "magnetic_order": "none"}, "notes_on_the_results": {"notes": ["What a shell has below the lowest energy that is counted, as in the 2s bands of N, O and F, is left out, so its count can be short. That limit may run through a band here, so the marks and centres of C 2p may depend on it."]}, "run_times": {"this_property": ["Our DFT code, r²SCAN+rVV10 single point with density of states (52 atoms, 48 k-points, 336-point k-mesh for the density of states): 82 s on 16 vCPUs (AMD EPYC)."]}}